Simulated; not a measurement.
{"material": "amorphous SiO₂/largely crystalline HfO₂ with an oxide layer of 50% Be and 50% V", "family": "dipole layers between amorphous silica and largely crystalline hafnia", "design": {"dopant": "V", "codopant": "Be", "share": 50}, "added_cations_1e14_per_cm2": {"Be": 3.63, "V": 3.63}, "method": "Learned potentials made this structure. NEP89 quenched the two films, and PET-MAD relaxed them, and then, with every mass set to 25 u, melted the middle of the stack at 5000 K, held it at 3200 K for 4.5 ps, cooled it to 1400 K in 9 ps and then to 100 K, and relaxed it. r²SCAN at 500 eV (PAW, Γ point, dipole correction) then relaxed it for up to 12 steps, towards 0.12 eV/Å. Atoms tagged 0 stayed where the potentials put them, and those tagged 2 moved as one body. The undoped stacks' and crystalline oxides' values were calculated beforehand in the DFT code, with the same PAW files. A threshold shift is the vacuum step of a blank, which is the same stack with a layer of HfO₂, less this stack's.", "check_against_measurements": "This method missed its check: for six elements, differences between mean shifts were 0.32 V off, where 0.25 was allowed and predicting no change gives 0.44. That supports a large change's direction, and not its size. The other quantities are unchecked. No measured shift was compared for Be. No measured shift was compared for V.", "limits": "There is no silicon channel, gate metal or fixed charge, and the layer was put at the interface by hand. The potentials have no explicit long-range electrostatics. PET-MAD's energies favour large dipoles more than r²SCAN's do, so it probably exaggerates differences between layers. The slab's free faces can set its gap. The melt's height is fixed by an assumed volume for each oxide, which the added thickness mostly repeats.", "note": "This is one small glass. Its step scatters from glass to glass by 0.6 to 1.2 V, depending on the layer, so only the mean of many is a prediction. A state's shares are as the DFT code divides it among the atoms, and another division would give other shares.", "zero_of_the_shifts": "The blank only adds HfO₂ to HfO₂, which should shift nothing, yet its vacuum step lies 0.26 ± 0.05 V from that of the stack with no layer, for an unknown cause. So the zero of these shifts is unsure by about that much, and those from the blank were mostly more negative than the measured ones.", "threshold_shift_of_all_cells_V": {"mean": 0.004, "standard_error": 0.084, "cells": 123, "mean_from_the_stack_with_no_layer": 0.261}, "r2SCAN": {"vacuum_step_hafnia_less_silica_eV": -1.038, "slab_gap_eV": 2.784, "highest_filled_state_shares": {"O": 0.93, "Si": 0.0, "Hf": 0.02, "V": 0.01, "Be": 0.03}, "lowest_empty_state_shares": {"O": 0.25, "Si": 0.0, "Hf": 0.02, "V": 0.72, "Be": 0.01}, "threshold_shift_V": -0.652, "largest_force_left_eV_per_angstrom": 0.101, "dopants": {"Be": {"effective_coordination_number": 3.29, "oxygen_bond_angstrom": 1.587, "share_of_its_oxygens_on_Si": 0.08, "share_of_its_oxygens_on_Hf": 0.54}, "V": {"effective_coordination_number": 3.65, "oxygen_bond_angstrom": 1.713, "share_of_its_oxygens_on_Si": 0.07, "share_of_its_oxygens_on_Hf": 0.4}}, "Si_O_Si_bridges": 47, "oxygens_on_one_Si": 2, "O_O_bonds": 0}, "structure_from_the_learned_potentials": {"cell_angstrom": [10.5, 10.5, 29.0], "elements": "O O O O O O O O O Si O O Si Si O Si Si Si O O O O O O O Si O O O O O Si O O O O O O O O O O Si Si Si O Si O O O Si O O O Si Si O O Si Si Si O Si O Si Si O O Si O Si Si O Hf O O O O O O O Hf Hf O O O Hf Hf O Hf O O O Hf Hf O Hf O O O Hf O O O O O O Hf O O O O Hf O O Hf O Hf Hf O O O O Hf O Hf O O O O O Hf O Hf Hf O Hf Hf O Hf O Hf O O V Be O V O O O Be O O O V O O O O O O O Be Be V", "tags": "1001000100101011101011011101100011011110001100100000001011101111101100002221211212211121211222111111121212112122211111221221121112222212212221221111111111111111111111", "positions_angstrom": [[2.384, 2.642, 10.34], [7.977, 2.748, 6.999], [0.426, 9.484, 7.581], [2.665, 9.676, 12.519], [2.584, 2.646, 5.872], [4.185, 0.449, 6.333], [9.515, 9.741, 5.395], [1.645, 5.694, 10.049], [2.039, 4.202, 7.898], [7.746, 1.691, 8.195], [0.102, 9.872, 12.377], [6.371, 1.012, 7.738], [2.575, 1.186, 9.588], [0.568, 9.525, 5.955], [6.415, 3.809, 12.452], [5.277, 4.941, 9.777], [1.457, 5.908, 11.632], [9.56, 9.828, 8.369], [6.41, 9.969, 10.32], [1.297, 8.131, 5.458], [8.551, 6.138, 10.252], [4.063, 0.591, 9.82], [8.597, 4.931, 5.758], [8.656, 8.205, 11.948], [7.467, 1.962, 9.783], [2.38, 2.882, 11.95], [0.085, 3.268, 6.37], [7.75, 5.982, 12.743], [5.631, 5.903, 11.052], [8.351, 9.051, 7.614], [9.152, 0.88, 8.199], [5.559, 10.349, 6.991], [3.858, 2.88, 12.592], [10.439, 6.264, 12.05], [2.138, 6.81, 7.633], [1.546, 0.225, 10.384], [9.656, 9.385, 9.902], [5.907, 1.414, 11.857], [1.711, 4.379, 12.387], [9.245, 4.48, 8.342], [2.243, 1.184, 8.024], [7.773, 6.522, 7.709], [8.863, 6.626, 11.762], [3.518, 8.343, 12.143], [9.147, 3.828, 6.833], [1.614, 5.299, 5.575], [5.279, 2.879, 11.811], [8.038, 7.598, 5.372], [1.598, 0.23, 5.622], [6.657, 4.666, 8.968], [1.607, 3.85, 6.38], [4.051, 5.562, 8.892], [10.165, 6.702, 6.738], [6.602, 9.758, 5.851], [7.056, 0.835, 10.9], [1.216, 6.734, 6.298], [6.981, 3.952, 17.888], [5.357, 8.862, 16.215], [4.915, 9.692, 9.769], [2.69, 1.112, 6.455], [6.241, 5.426, 12.515], [2.532, 7.008, 12.149], [9.3, 9.588, 11.473], [4.124, 8.561, 10.626], [1.467, 0.112, 12.012], [8.066, 5.465, 8.889], [4.894, 3.47, 10.341], [8.377, 0.388, 11.687], [8.619, 6.443, 6.336], [5.19, 9.317, 8.223], [2.451, 5.576, 8.646], [8.099, 9.102, 6.002], [5.472, 4.032, 21.811], [4.002, 7.532, 23.198], [2.706, 2.286, 23.573], [9.36, 2.244, 19.639], [5.149, 9.282, 23.624], [6.892, 5.771, 19.962], [9.487, 0.399, 17.919], [8.002, 4.034, 21.621], [7.848, 3.357, 15.425], [6.588, 5.782, 22.101], [1.338, 2.285, 22.098], [1.512, 2.255, 19.967], [1.953, 5.789, 19.869], [4.457, 7.31, 18.453], [1.339, 9.284, 22.096], [4.245, 5.118, 15.288], [10.4, 2.282, 23.625], [2.907, 0.547, 19.465], [9.687, 3.919, 17.773], [2.707, 9.287, 23.57], [2.706, 5.788, 23.572], [4.002, 0.532, 23.201], [8.27, 3.946, 19.495], [2.578, 9.309, 15.683], [2.735, 3.926, 19.427], [4.641, 0.362, 14.637], [9.634, 7.697, 17.823], [4.153, 0.482, 17.55], [5.582, 9.263, 18.226], [2.752, 7.534, 21.613], [1.524, 9.268, 19.998], [5.147, 5.782, 23.623], [7.007, 9.547, 14.178], [7.956, 5.785, 23.577], [6.831, 9.31, 19.954], [5.445, 2.43, 18.102], [0.222, 4.035, 21.811], [9.357, 9.291, 19.841], [0.223, 7.534, 21.81], [10.4, 9.284, 23.624], [9.253, 7.534, 23.203], [6.597, 0.625, 18.067], [4.068, 2.184, 19.532], [5.821, 5.901, 18.207], [9.346, 5.776, 19.377], [0.245, 9.344, 18.354], [4.001, 4.031, 23.201], [8.002, 0.534, 21.619], [4.074, 9.418, 19.621], [7.958, 2.286, 23.578], [8.004, 7.533, 21.619], [0.261, 2.106, 18.086], [4.508, 4.523, 18.816], [6.589, 2.284, 22.103], [6.96, 7.656, 18.05], [0.816, 5.773, 16.904], [10.332, 4.252, 14.366], [2.752, 0.534, 21.615], [5.474, 0.534, 21.811], [9.255, 0.532, 23.202], [0.223, 0.534, 21.807], [1.337, 5.785, 22.097], [2.806, 7.636, 19.48], [5.149, 2.283, 23.628], [6.59, 9.283, 22.101], [8.111, 0.556, 19.468], [5.476, 7.533, 21.81], [9.252, 4.033, 23.205], [7.958, 9.286, 23.576], [8.274, 7.592, 19.539], [2.749, 4.034, 21.617], [10.399, 5.784, 23.626], [5.494, 9.291, 14.543], [1.318, 4.233, 14.126], [10.252, 2.207, 16.067], [9.87, 5.909, 17.522], [4.431, 3.208, 16.485], [1.86, 8.083, 17.77], [3.322, 6.655, 15.884], [2.783, 3.026, 16.23], [5.126, 5.666, 13.623], [1.547, 1.648, 12.596], [1.516, 0.445, 18.02], [9.473, 3.66, 15.729], [2.518, 4.038, 14.979], [2.42, 1.536, 15.651], [6.831, 2.364, 19.939], [6.013, 5.498, 16.246], [8.698, 5.505, 16.284], [1.984, 3.28, 17.656], [4.687, 8.299, 13.243], [7.281, 4.583, 16.317], [2.611, 7.878, 16.388], [3.409, 0.257, 15.899]]}, "structure_after_r2SCAN": {"cell_angstrom": [10.5, 10.5, 29.0], "elements": "O O O O O O O O O Si O O Si Si O Si Si Si O O O O O O O Si O O O O O Si O O O O O O O O O O Si Si Si O Si O O O Si O O O Si Si O O Si Si Si O Si O Si Si O O Si O Si Si O Hf O O O O O O O Hf Hf O O O Hf Hf O Hf O O O Hf Hf O Hf O O O Hf O O O O O O Hf O O O O Hf O O Hf O Hf Hf O O O O Hf O Hf O O O O O Hf O Hf Hf O Hf Hf O Hf O Hf O O V Be O V O O O Be O O O V O O O O O O O Be Be V", "tags": "1001000100101011101011011101100011011110001100100000001011101111101100002221211212211121211222111111121212112122211111221221121112222212212221221111111111111111111111", "positions_angstrom": [[2.383, 2.665, 10.336], [7.977, 2.748, 6.999], [0.426, 9.484, 7.581], [2.646, 9.718, 12.496], [2.584, 2.646, 5.872], [4.185, 0.449, 6.333], [9.515, 9.741, 5.395], [1.646, 5.711, 10.043], [2.039, 4.202, 7.898], [7.746, 1.691, 8.195], [0.084, 9.896, 12.374], [6.371, 1.012, 7.738], [2.566, 1.207, 9.59], [0.568, 9.525, 5.955], [6.385, 3.842, 12.478], [5.279, 4.949, 9.774], [1.456, 5.945, 11.619], [9.56, 9.828, 8.369], [6.395, 9.994, 10.324], [1.297, 8.131, 5.458], [8.553, 6.152, 10.244], [4.052, 0.606, 9.816], [8.597, 4.931, 5.758], [8.634, 8.226, 11.944], [7.459, 1.976, 9.777], [2.359, 2.913, 11.945], [0.085, 3.268, 6.37], [7.749, 5.997, 12.731], [5.642, 5.922, 11.033], [8.351, 9.051, 7.614], [9.152, 0.88, 8.199], [5.559, 10.349, 6.991], [3.832, 2.904, 12.596], [10.44, 6.312, 12.022], [2.138, 6.81, 7.633], [1.517, 0.261, 10.375], [9.652, 9.387, 9.902], [5.899, 1.442, 11.864], [1.695, 4.416, 12.369], [9.245, 4.48, 8.342], [2.243, 1.184, 8.024], [7.773, 6.522, 7.709], [8.857, 6.65, 11.752], [3.508, 8.388, 12.136], [9.147, 3.828, 6.833], [1.614, 5.299, 5.575], [5.261, 2.904, 11.829], [8.038, 7.598, 5.372], [1.598, 0.23, 5.622], [6.657, 4.666, 8.968], [1.607, 3.85, 6.38], [4.051, 5.562, 8.892], [10.165, 6.702, 6.738], [6.602, 9.758, 5.851], [7.04, 0.86, 10.902], [1.216, 6.734, 6.298], [6.963, 4.172, 17.852], [5.343, 9.066, 16.193], [4.904, 9.709, 9.765], [2.69, 1.112, 6.455], [6.233, 5.46, 12.503], [2.532, 7.043, 12.144], [9.284, 9.606, 11.47], [4.115, 8.579, 10.62], [1.44, 0.148, 12.001], [8.066, 5.465, 8.889], [4.894, 3.486, 10.352], [8.366, 0.408, 11.676], [8.619, 6.443, 6.336], [5.19, 9.317, 8.223], [2.451, 5.576, 8.646], [8.099, 9.102, 6.002], [5.442, 4.256, 21.774], [3.972, 7.757, 23.162], [2.676, 2.51, 23.536], [9.328, 2.472, 19.607], [5.119, 9.506, 23.587], [6.862, 5.99, 19.92], [9.456, 0.62, 17.892], [7.971, 4.258, 21.584], [7.829, 3.561, 15.413], [6.558, 6.006, 22.065], [1.308, 2.51, 22.062], [1.478, 2.48, 19.924], [1.925, 6.008, 19.832], [4.434, 7.528, 18.457], [1.309, 9.508, 22.059], [4.221, 5.286, 15.274], [10.37, 2.506, 23.588], [2.872, 0.768, 19.432], [9.662, 4.131, 17.717], [2.677, 9.511, 23.534], [2.675, 6.013, 23.535], [3.972, 0.757, 23.164], [8.24, 4.17, 19.462], [2.584, 9.476, 15.642], [2.71, 4.148, 19.388], [4.628, 0.514, 14.566], [9.602, 7.908, 17.791], [4.132, 0.672, 17.507], [5.549, 9.475, 18.212], [2.722, 7.758, 21.577], [1.486, 9.486, 19.958], [5.117, 6.006, 23.587], [6.977, 9.695, 14.123], [7.926, 6.01, 23.541], [6.803, 9.526, 19.92], [5.43, 2.65, 18.081], [0.192, 4.259, 21.775], [9.33, 9.509, 19.802], [0.193, 7.759, 21.774], [10.37, 9.508, 23.587], [9.223, 7.758, 23.167], [6.574, 0.839, 18.046], [4.037, 2.399, 19.491], [5.791, 6.121, 18.167], [9.32, 5.986, 19.32], [0.214, 9.561, 18.313], [3.971, 4.256, 23.165], [7.972, 0.758, 21.582], [4.037, 9.644, 19.599], [7.928, 2.51, 23.542], [7.973, 7.757, 21.583], [0.234, 2.32, 18.057], [4.477, 4.736, 18.762], [6.559, 2.509, 22.067], [6.931, 7.875, 18.014], [0.776, 5.992, 16.836], [10.307, 4.461, 14.354], [2.722, 0.759, 21.578], [5.444, 0.759, 21.775], [9.224, 0.757, 23.166], [0.193, 0.758, 21.771], [1.307, 6.01, 22.061], [2.769, 7.856, 19.446], [5.118, 2.507, 23.592], [6.56, 9.508, 22.064], [8.088, 0.777, 19.435], [5.446, 7.757, 21.774], [9.222, 4.258, 23.168], [7.928, 9.511, 23.54], [8.249, 7.806, 19.497], [2.719, 4.259, 21.58], [10.369, 6.009, 23.589], [5.471, 9.431, 14.508], [1.289, 4.363, 14.106], [10.239, 2.404, 16.033], [9.827, 6.131, 17.458], [4.409, 3.394, 16.454], [1.824, 8.29, 17.733], [3.319, 6.832, 15.886], [2.776, 3.199, 16.204], [5.107, 5.755, 13.585], [1.512, 1.684, 12.586], [1.488, 0.658, 17.979], [9.453, 3.857, 15.715], [2.492, 4.208, 14.953], [2.427, 1.707, 15.6], [6.795, 2.597, 19.902], [5.984, 5.702, 16.209], [8.644, 5.739, 16.238], [1.966, 3.477, 17.612], [4.678, 8.392, 13.236], [7.262, 4.802, 16.29], [2.586, 8.055, 16.367], [3.414, 0.426, 15.858]]}, "run_times": ["melt and quench of 2 cells with the learned potential PET-MAD, 64 runs (166 atoms): 1,975 to 5,824 s each on 4 vCPUs (AMD EPYC, Intel Xeon).", "r²SCAN relaxation, 127 runs (166 atoms): 112 to 1,187 s each on 16 vCPUs (AMD EPYC, Intel Xeon).", "HSE06 single point, 4 runs (166 atoms): 580 to 856 s each on 16 vCPUs (AMD EPYC, Intel Xeon)."]}